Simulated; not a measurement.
{"series": "Core levels after a step on hydroxylated wurtzite ZnO(0001), with 5.6 bridging OH per nm²: MCl₃ binds at O–H and loses Cl as HCl", "what_changes": "the central atom M", "about": "These values are gathered from the members' own records, and the series may have further members that aren't given here. A pair of members is compared in the methods that have both. The methods disagree on it if two put it in opposite orders, each by more than any stated margin, and it's otherwise too close to tell if one is within that margin. Signs are counted likewise. A percentage is null where the mean size is within the margin. Agreement between methods doesn't show that they're right.", "quantities": [{"quantity": "Cl 2p3/2 binding energy from the clean face's vacuum level, in eV", "methods_and_checks": ["Plane-wave PAW DFT in VASP 6.6.1, as the difference of total energies with and without a core hole, corrected on a surface for the hole's periodic images. Each functional takes the same structure, which r²SCAN+rVV10 in our DFT code relaxed, mostly from a learned potential's proposal. Each element's binding energies are tied to one measured line, so the functionals' agreement on their size shows little, and it's their changes between members that test them. The runs have a frozen core, and on our test molecules r²SCAN's 2p shifts of Al, Si, P and S were on average 6 to 7% larger than all-electron PySCF's, by up to 0.6 eV, and some metals' were off by as large a share or more. A small shift whose initial- and final-state parts nearly cancel can be off by a larger one. A member with unlike atoms of an element gives the sort that its note names. Unless the quantity names an element, that atom can be of another element from one member to the next, as the one that binds comes first. Outside metals each face has its own zero, its vacuum level, so a change of binding energy between faces includes that of their potentials, and spectra wouldn't show it as it stands. Members can differ in their site and coverage, and their own records have the known errors."], "members": [{"member": "Al (monomer)", "note": "2p3/2 of Cl in AlCl2, bonded to Al, and to Zn of the surface; its own record has a doubt; its sort is unchecked against measurements", "r²SCAN": 202.69, "HSE06": 202.68, "PBEsol": 202.64}, {"member": "Ga (monomer)", "note": "2p3/2 of Cl in Cl2Ga, bonded to Ga, and to Zn of the surface; its own record has a doubt; its sort is unchecked against measurements", "r²SCAN": 202.53, "HSE06": 202.55, "PBEsol": 202.48}], "agreement": {"margin": 0.1, "all methods": {"on_each_member's_sign": {"agree": 2, "disagree": 0}, "on_each_pair's_order": {"agree": 1, "disagree": 0}}, "HSE06 against r²SCAN": {"on_each_member's_sign": {"agree": 2, "disagree": 0}, "on_each_pair's_order": {"agree": 1, "disagree": 0}, "mean_difference": 0.005, "mean_absolute_difference_as_percent_of_the_mean_size": 0.0, "mean_absolute_difference_in_changes_between_members_as_percent_of_their_mean_size": 18.8}, "PBEsol against r²SCAN": {"on_each_member's_sign": {"agree": 2, "disagree": 0}, "on_each_pair's_order": {"agree": 1, "disagree": 0}, "mean_difference": -0.05, "mean_absolute_difference_as_percent_of_the_mean_size": 0.0, "mean_absolute_difference_in_changes_between_members_as_percent_of_their_mean_size": 0.0}}}, {"quantity": "shift from the substrate's own line, of a surface atom that the species has changed, in eV", "methods_and_checks": ["Plane-wave PAW DFT in VASP 6.6.1, as the difference of total energies with and without a core hole, corrected on a surface for the hole's periodic images. Each functional takes the same structure, which r²SCAN+rVV10 in our DFT code relaxed, mostly from a learned potential's proposal. Each element's binding energies are tied to one measured line, so the functionals' agreement on their size shows little, and it's their changes between members that test them. The runs have a frozen core, and on our test molecules r²SCAN's 2p shifts of Al, Si, P and S were on average 6 to 7% larger than all-electron PySCF's, by up to 0.6 eV, and some metals' were off by as large a share or more. A small shift whose initial- and final-state parts nearly cancel can be off by a larger one. A member with unlike atoms of an element gives the sort that its note names. Unless the quantity names an element, that atom can be of another element from one member to the next, as the one that binds comes first. Outside metals each face has its own zero, its vacuum level, so a change of binding energy between faces includes that of their potentials, and spectra wouldn't show it as it stands. Members can differ in their site and coverage, and their own records have the known errors."], "members": [{"member": "Al (monomer)", "note": "1s of surface O bonded to 2 Zn, and to Al of the species; its own record has a doubt; its sort is unchecked against measurements. Its polar slab has a field that, by a PBEsol test of one ending, lowers the top's lines against the substrate's own by roughly 0.2 eV, which can be most of a shift.", "r²SCAN": -0.53, "HSE06": -0.48, "PBEsol": -0.61}, {"member": "Ga (monomer)", "note": "1s of surface O bonded to 2 Zn, and to Ga of the species; its own record has a doubt; its sort is unchecked against measurements. Its polar slab has a field that, by a PBEsol test of one ending, lowers the top's lines against the substrate's own by roughly 0.2 eV, which can be most of a shift.", "r²SCAN": -0.46, "HSE06": -0.4, "PBEsol": -0.52}], "agreement": {"margin": 0.1, "all methods": {"on_each_member's_sign": {"agree": 2, "disagree": 0}, "on_each_pair's_order": {"agree": 0, "disagree": 0, "too_close_to_tell": 1}}, "HSE06 against r²SCAN": {"on_each_member's_sign": {"agree": 2, "disagree": 0}, "on_each_pair's_order": {"agree": 0, "disagree": 0, "too_close_to_tell": 1}, "mean_difference": 0.055, "mean_absolute_difference_as_percent_of_the_mean_size": 11.1, "mean_absolute_difference_in_changes_between_members_as_percent_of_their_mean_size": null}, "PBEsol against r²SCAN": {"on_each_member's_sign": {"agree": 2, "disagree": 0}, "on_each_pair's_order": {"agree": 0, "disagree": 0, "too_close_to_tell": 1}, "mean_difference": -0.07, "mean_absolute_difference_as_percent_of_the_mean_size": 14.1, "mean_absolute_difference_in_changes_between_members_as_percent_of_their_mean_size": null}}}]}